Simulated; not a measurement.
{"formula": "Ni3CuGe", "space_group": "Cmcm", "property": "plasma frequency and Fermi velocity", "method": {"name": "r²SCAN", "program": "The DFT code and BoltzTraP2 26.3.1", "known_error": "In our tests on 28 metals, its plasma frequencies missed the measured ones by 13% in the median and were mostly too high, most of all in the magnets Fe and FeSn, at 1.7 and 2.6 times the measured."}, "notes": ["BoltzTraP2 interpolated the bands from 6006 irreducible k-points. The sums over the Fermi surface are at 300 K, without spin–orbit coupling. The plasma frequency is Drude's, unscreened. All electrons are taken to have one mean free path λ, which isn't calculated. Correlations that make electrons heavier are left out."], "structure": {"cell": {"a": 3.662, "b": 16.573, "c": 3.674}, "sites": [["Ni", "4c", 0, 0.05, 0.25], ["Ni", "4c", 0, 0.2503, 0.25], ["Ni", "4c", 0, 0.4501, 0.25], ["Cu", "4c", 0, 0.648, 0.25], ["Ge", "4c", 0, 0.8509, 0.25]], "relaxed_in": "r²SCAN", "starting_structure": "a calculated one from the Alexandria database"}, "values": {"plasma_frequency_eV": 4.99, "rms_fermi_velocity_1e5_m_per_s": 4.66, "resistivity_times_mean_free_path_1e-16_ohm_m2": 9.85, "lowest_plasma_frequency_eV": 4.39, "highest_plasma_frequency_eV": 5.57, "resistivity_times_mean_free_path_along_best_axis_1e-16_ohm_m2": 8.81, "resistivity_times_mean_free_path_along_worst_axis_1e-16_ohm_m2": 11.4}, "ground_state": {"method": "r²SCAN", "program": "dft", "energy_above_hull_meV_per_atom": 73, "magnetic_order": "none"}, "notes_on_the_results": {"notes": ["The plasma frequency is 5.57 eV along b, 4.93 along c and 4.39 along a, with a root mean square of 4.99. On their own k-mesh, these sums have 0.49 states per eV and atom at the Fermi level.", "The resistivity times λ is 8.81 × 10⁻¹⁶ Ω m² along b, 9.65 along c and 11.4 along a, with a harmonic mean of 9.85."]}, "run_times": {"this_property": ["r²SCAN single point with band energies, 17 runs (10 atoms, 432 k-points): from 13 s (bands at 330 k-points) to 41 s (bands at 858 k-points) on 16 vCPUs (Intel Xeon), summing to 7.0 min.", "BoltzTraP2, band interpolation and Boltzmann transport, 4 runs (10 atoms, 10 bands): from 7 s (128 irreducible k-points) to 29 s (2,185 irreducible k-points) on 4 vCPUs (AMD EPYC), summing to 52 s.", "BoltzTraP2, band interpolation and Boltzmann transport (10 atoms, 10 bands, 6,006 irreducible k-points): 1.9 min on 32 vCPUs (AMD EPYC).", "Together these used 2.9 vCPU-hours."]}}